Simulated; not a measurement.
{"what": "Modifying a surface, as before an etch: added HF, on bare α-Al₂O₃(1-102)", "coverage": "5 HF molecules in the cell, which is 4.1 per nm², or 1 for each (1×1) cell of the unreconstructed face", "series": "The coverage changes, through 1, 2, 5, 8, 10 and 15 in the cell.", "method": "Plane-wave PAW DFT in our DFT code, with a smooth cutoff centred on 570 eV, a Γ-centred 2×2 mesh, a dipole correction, and Gaussian smearing of 0.02 eV, extrapolated to zero. Slabs and gases were relaxed in r²SCAN+rVV10. RPBE, rev-vdW-DF2 and HSE06 are single points on the r²SCAN+rVV10 structures and lattice, and of those only rev-vdW-DF2 has dispersion. The cell keeps the untreated lattice, so a modified layer can be strained. Energies have no zero-point, thermal or spin–orbit terms, and none is a barrier. Each slab's energy had a search for lower electronic states, spin-polarised ones included (a lighter one in HSE06). Each gas is the lowest of a few shapes, in each functional's own lowest spin, which needn't be the measured ground state.", "starting_surface": "Al₆₀O₉₀, over 121.7 Å². The slab was cut from the bulk crystal, with 3 layers of five planes, of which the lowest is held. Its back is bare and relaxed.", "search": "Basin hopping with short anneals, on the learned potentials PET-MAD-XS and PET-MAD-S (1.6), which have no spin, tried 15,634 structures, with the added atoms on the surface, in its bonds and beneath it. The lowest structures with other added elements were also tried here, first on a learned potential. The surface's own atoms could move, but none was added or lost. A structure didn't count if a molecule had come off (but for a hydride that hydrogen bonds hold), if two like added atoms had bonded, if one lay among the held atoms, or if it stood over 6 Å above the starting top. DFT calculated 16 of them and relaxed 13, with PET-MAD-S choosing the optimiser's steps. The lowest in this cell needn't be the real surface's form, nor one that it can reach.", "known_errors": "This surface's values haven't been checked against measurements. On elemental metals, r²SCAN+rVV10 overbound 14 measured adatoms by a mean 12% of their bonds (0.41 eV), and RPBE erred by 5%. Against nine measured enthalpies of reactions among main-group gases, the bare electronic energies were off by a mean 2% (0.16 eV) in r²SCAN+rVV10, 8% in RPBE, 5% in rev-vdW-DF2 and 2% in HSE06. Against four of tungsten's fluorides, which also lack spin–orbit coupling, r²SCAN+rVV10 overbound by a mean 7% (0.9 eV). Removal energies haven't been checked against measurements, and aren't etch rates. They can jump by several eV between coverages, with how well the hole heals. Of about 1,600 whose remaining atoms another calculation also reached, a fifth were over 10% lower with the rest in its lowest known form. RPBE's removal energies can be far below the others'. In one test each on Si, TiN and HfO₂, relaxing the slabs in RPBE at its own volume raised them by 1, 5 and 19% (up to 0.65 eV), which closed under a fifth of that difference. A second search, twice as hard and from another seed, ended over 0.05 eV a cell above or below the first in 3 of 78 plain overlayers, and in 33 of 76 rebuilt layers. Those 33 differed by a median 3% of the mean reaction energy (0.04 eV), and four by over 10%. On the same structures and one k-point, VASP differed from our DFT code by a mean 0.7% in both 173 reaction energies (0.01 eV) and 100 removal energies (0.03 eV).", "lowest_structure_in_r²SCAN+rVV10": "The added atoms lie on the surface, and break none of its back bonds. Still whole: 0 of the 5 HF.", "reaction_energies_eV (negative is downhill)": [{"reaction": "HF(g) → HF(surface, split or whole)", "mean_from_the_starting_surface": {"r²SCAN+rVV10": -2.31, "RPBE": -1.74, "rev-vdW-DF2": -2.12, "HSE06": -2.03}, "methods_on_its_sign": "they agree", "mean_from_2_to_5_in_the_cell": {"r²SCAN+rVV10": -2.31, "RPBE": -1.72, "rev-vdW-DF2": -2.12, "HSE06": -2.03}}], "taking_off_an_atom": {"about": "The energy to take one atom of the surface into the gas, alone or with ligands from within 5 Å. PET-MAD-S ranked up to 12 unlike atoms that have enough within that reach, mostly with only their own and the nearest others, and DFT relaxed what the easiest of those left behind. That had no further search, so each value is an upper bound on its reaction's energy in this cell. A lone atom was taken from a modified site. Bonds and moves are net changes, since a like atom can drop into the hole. Only these products were tried.", "from_this_surface": [{"leaves_as": "AlF₃(g)", "its_unpaired_electrons_in_r²SCAN+rVV10": 0, "energy_eV": {"r²SCAN+rVV10": 6.65, "RPBE": 4.86, "rev-vdW-DF2": 6.09, "HSE06": 5.85}, "methods_on_the_sign": "they agree", "bonds_cut": {"Al–O": 5, "Al–F": 3}, "net_bonds_gained_by_the_rest": {"Al–O": -1}, "its_ligands": "It had none of its 3 ligands, and took 3 from other atoms.", "atoms_tried": 1, "largest_move_of_the_rest_Å": 1.7}, {"leaves_as": "H₂O(g)", "its_unpaired_electrons_in_r²SCAN+rVV10": 0, "energy_eV": {"r²SCAN+rVV10": 2.6, "RPBE": 1.77, "rev-vdW-DF2": 2.39, "HSE06": 2.28}, "methods_on_the_sign": "they agree", "bonds_cut": {"Al–O": 3, "O–H": 1}, "net_bonds_gained_by_the_rest": {"Al–F": 2}, "its_ligands": "It had 1 of its 2 ligands, and took 1 from other atoms.", "atoms_tried": 4, "largest_move_of_the_rest_Å": 2.81}]}, "the_modified_layer": {"about": "All in r²SCAN+rVV10, as means over each group. For the surface's own atoms, two numbers are the values before and after the modification. Bonds are judged by distance. A back bond joins two of the starting surface's atoms, other than H and terminal groups, and counts as broken once it's 25% longer or another atom has gone into it. ICOHP (more negative for a stronger covalent bond, and not a bond energy) and the bond order ICOBI come from our DFT code's own, still provisional projection, and compare only between bonds of the same elements. Bader's charges are left out where their basins are in doubt. Löwdin's depend on the projection, and show only trends.", "added_atoms": [{"atoms": "5 F, bonded to 1 Al", "height_over_those_Å": 1.47, "Bader_charge_e": -0.88, "Löwdin_charge_e": -0.54, "F–Al": {"length_Å": 1.713, "ICOHP_eV": -7.03, "ICOBI": 0.53}}, {"atoms": "5 H, bonded to 1 O", "height_over_those_Å": 0.67, "Bader_charge_e": 0.65, "Löwdin_charge_e": 0.42, "H–O": {"length_Å": 0.987, "ICOHP_eV": -9.06, "ICOBI": 0.72}}], "lowest_and_highest_added_atom_over_the_starting_top_Å": [0.78, 1.33], "mean_distance_to_the_nearest_like_added_atom_Å": {"F": 4.75, "H": 4.75}, "the_surface's_atoms": [{"atoms": "5 Al, bonded to 1 F of the added atoms", "rise_Å": 0.27, "Bader_charge_e": [2.58, 2.61], "change_of_Löwdin_charge_e": 0.01, "back_bonds_an_atom": {"before": 5.0, "kept": 5.0}, "kept_back_bonds": {"to": "O", "length_Å": [1.869, 1.965], "ICOHP_eV": [-5.0, -4.16], "ICOBI": [0.459, 0.366]}}, {"atoms": "5 O, bonded to 1 H of the added atoms", "rise_Å": 0.11, "Bader_charge_e": [-1.7, -1.54], "change_of_Löwdin_charge_e": 0.16, "back_bonds_an_atom": {"before": 3.0, "kept": 3.0}, "kept_back_bonds": {"to": "Al", "length_Å": [1.845, 1.975], "ICOHP_eV": [-5.51, -4.03], "ICOBI": [0.502, 0.35]}}], "broken_back_bonds_in_the_cell": 0}, "levels_eV": {"about": "The edges are the highest filled and lowest empty levels on the mesh, from the vacuum over the top face. The whole slab's are often states of its untreated back, so the upper half's take only levels with a third or more of their weight above about the starting slab's middle, and can jump by 1 eV or more as a level crosses that share. They are a thin slab's, which may be surface states, and aren't the bulk's ionisation energy or electron affinity.", "edges": {"r²SCAN+rVV10": {"before": {"whole_slab": [-6.56, -1.76], "upper_half": [-6.56, -1.76]}, "after": {"whole_slab": [-7.97, -3.09], "upper_half": [-8.13, -2.47]}}, "HSE06": {"before": {"whole_slab": [-7.35, -1.57], "upper_half": [-7.35, -1.57]}, "after": {"whole_slab": [-8.84, -2.98], "upper_half": [-9.0, -2.24]}}}, "rise_of_the_vacuum_level_over_the_held_atoms'_potential": {"r²SCAN+rVV10": 1.39, "RPBE": 1.38, "rev-vdW-DF2": 1.31, "HSE06": 1.46}}, "other_structures": {"others_that_r²SCAN+rVV10_relaxed_to_within_0.01_to_0.2_eV_a_cell": 0, "some_with_other_sites_or_bonds (which needn't be the next lowest)": [{"r²SCAN+rVV10_energy_above_this_one_eV_a_cell": 0.27, "added_atoms": "5 H bonded to 1 O; 4 F bonded to 1 Al; 1 F bonded to 3 Al. Broken bonds of the surface's own: 2."}]}, "structure": {"about": "Relaxed in r²SCAN+rVV10, in Cartesian Å, and without its 80 deepest atoms.", "cell": [[10.798, 0.0, 0.0], [0.674, 11.272, 0.0], [0.0, 0.0, 28.0]], "added": ["F 6.48 5.13 12.33", "F 8.91 9.64 12.33", "F 4.05 0.62 12.33", "F 10.67 2.87 12.33", "F 2.30 7.38 12.33", "H 3.89 6.90 11.77", "H 8.07 4.64 11.77", "H 5.64 0.13 11.77", "H 1.46 2.39 11.77", "H 10.50 9.15 11.77"], "others": ["O 2.18 2.46 11.10", "O 4.61 6.97 11.10", "O 6.37 0.20 11.10", "O 8.80 4.71 11.10", "O 11.23 9.22 11.10", "O 2.37 11.08 10.98", "O 4.13 4.31 10.98", "O 6.56 8.82 10.98", "O 8.31 2.06 10.98", "O 10.74 6.57 10.98", "Al 3.21 0.87 10.86", "Al 5.64 5.38 10.86", "Al 8.07 9.89 10.86", "Al 9.82 3.13 10.86", "Al 1.45 7.63 10.86", "Al 2.42 4.30 10.55", "Al 4.85 8.81 10.55", "Al 6.60 2.05 10.55", "Al 9.03 6.56 10.55", "Al 0.66 11.07 10.55", "O 4.76 1.79 10.05", "O 7.18 6.30 10.05", "O 9.61 10.81 10.05", "O 0.57 4.04 10.05", "O 3.00 8.55 10.05", "O 4.66 10.55 10.01", "O 6.41 3.79 10.01", "O 8.84 8.30 10.01", "O 10.60 1.53 10.01", "O 2.23 6.04 10.01", "Al 2.85 10.28 9.31", "Al 4.61 3.52 9.31", "Al 7.03 8.03 9.31", "Al 8.79 1.26 9.31", "Al 0.42 5.77 9.31", "Al 1.27 2.35 9.24", "Al 3.70 6.86 9.24", "Al 5.46 0.10 9.24", "Al 7.89 4.61 9.24", "Al 10.32 9.11 9.24", "O 2.38 0.93 8.90", "O 4.81 5.44 8.90", "O 7.24 9.95 8.90", "O 9.00 3.19 8.90", "O 0.63 7.69 8.90", "O 2.77 3.57 8.89", "O 5.20 8.08 8.89", "O 6.96 1.31 8.89", "O 9.39 5.82 8.89", "O 1.02 10.33 8.89", "O 3.52 9.99 7.58", "O 5.28 3.22 7.58", "O 7.71 7.73 7.58", "O 9.46 0.97 7.58", "O 1.09 5.48 7.58", "O 4.85 0.54 7.56", "O 7.28 5.05 7.56", "O 9.71 9.56 7.56", "O 0.67 2.80 7.56", "O 3.10 7.31 7.56", "Al 3.04 0.65 7.21", "Al 5.46 5.16 7.21", "Al 7.89 9.67 7.21", "Al 9.65 2.90 7.21", "Al 1.28 7.41 7.21", "Al 4.60 8.53 7.19", "Al 2.17 4.02 7.19", "Al 6.35 1.76 7.19", "Al 8.78 6.27 7.19", "Al 11.21 10.78 7.19"]}, "beyond_DFT": {"method": "The RPA is exact exchange and the random-phase approximation's correlation on PBEsol's orbitals, in our DFT code, as single points without spin on the r²SCAN+rVV10 structures, and rSE adds renormalised single excitations. The slabs have one shifted k-point, or 2×2 where that needed a large correction, and 10 Å or more of vacuum, and the response a cutoff of 200 eV, with our DFT code's own corrections for the mesh and that cutoff. A 2×2 mesh moved three such energies by at most 2%, and six with large corrections by 1 to 22% (about 0.02 eV at most). 400 eV moved three on Si(100) by about 1%. These values haven't been checked against measurements.", "k_mesh": "1×1", "reaction": "HF(g) → HF(surface, split or whole)", "mean_from_the_starting_surface_eV": {"RPA": -2.11, "RPA+rSE": -2.23}}, "run_times": ["r²SCAN+rVV10 relaxation of the starting surface in our DFT code, with other functionals' single points (150 atoms): 1,498 s on 16 vCPUs (Intel Xeon).", "r²SCAN+rVV10 relaxations of a gas in our DFT code, with other functionals' single points, 3 runs (2 to 4 atoms): 85 to 1,851 s each on 8 vCPUs (AMD EPYC).", "relaxations with the treatment undone, on the learned potential PET-MAD-S (1.6): 32 s on 16 vCPUs (Intel Xeon).", "HSE06 single points in our DFT code, from r²SCAN+rVV10's states (150 atoms): 586 s on 32 vCPUs (Intel Xeon).", "basin hopping on the learned potentials PET-MAD-XS and PET-MAD-S (1.6), 2 runs (160 atoms): 5,100 to 7,031 s each on 16 vCPUs (AMD EPYC).", "r²SCAN+rVV10 relaxations of a coverage's candidates in our DFT code, with other functionals' single points (160 atoms): 5,552 s on 16 vCPUs (Intel Xeon).", "relaxations with a learned potential, and not DFT, 2 runs (160 atoms): 1 to 2 s each on one shared H100.", "r²SCAN+rVV10 relaxations of the surfaces that products leave behind, in our DFT code, with other functionals' single points (156 atoms): 2,057 s on 16 vCPUs (Intel Xeon).", "HSE06 single points in our DFT code, from r²SCAN+rVV10's states (160 atoms): 78 s on one H100.", "the RPA on PBEsol's orbitals, in our DFT code, 2 runs (150 to 160 atoms): 50 to 52 s each on one H100.", "the RPA on PBEsol's orbitals, in our DFT code (2 atoms): 10 s on one H200."]}